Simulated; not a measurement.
{"formula": "C12H32Br2NiO4S6", "space_group": "P-1", "property": "relaxed structure and formation energy", "method": {"name": "r²SCAN+rVV10", "program": "dft", "known_error": "On molecular and organic crystals with hydrogen in our tests, none with a Hubbard U, it put 14 formation energies 0.1 eV per atom below their measured enthalpies, and made volumes 5% too small, on average. Its competing phases and elements may have used any of our builds. Put on one zero, their energies agreed within 0.13 meV per atom in nine of ten, but about one magnetic run in fifty ended in another state."}, "notes": ["The hull is built from a list of measured and predicted phases of these elements, in the same method. Most of those were relaxed by a learned potential and then loosely by DFT, which in a few left the potential's cell as it was.", "In our tests the cohesive energies of 22 transition metals missed by 0.4 eV per atom on average, and a compound carries its elements' errors in proportion.", "The formation energy leaves out zero-point energy, which matters with so much hydrogen.", "The cohesive energy is relative to free atoms, and not to free molecules.", "An organic compound can lie far above the hull and still keep, since its bonds change only over high barriers.", "The groups are judged by their atoms' distances, and leave out bonds to metals.", "A label such as H1 counts that element's sites, in the structure's order.", "Our list of phases has no other structure of this formula, so none was compared.", "Its gap is called direct or indirect in the zone of the magnetic cell, which is twice as large as the crystal's primitive cell and folds its bands.", "Without a U, the gap in r²SCAN+rVV10 of a compound with moments on an open d shell can be several times too narrow.", "r²SCAN+rVV10 can choose the wrong magnetic order, or give one to a crystal that really has none."], "structure": {"cell": {"a": 7.515, "b": 8.846, "c": 9.045, "alpha": 94.29, "beta": 102.78, "gamma": 107.53}, "sites": [["Ni", "1a", 0, 0, 0], ["H", "2i", 0.0631, 0.2999, 0.3399], ["H", "2i", 0.0671, 0.6176, 0.3791], ["H", "2i", 0.1353, 0.5947, 0.851], ["H", "2i", 0.1695, 0.071, 0.482], ["H", "2i", 0.1802, 0.7799, 0.6592], ["H", "2i", 0.168, 0.9101, 0.3519], ["H", "2i", 0.2289, 0.5642, 0.4776], ["H", "2i", 0.2414, 0.4185, 0.2067], ["H", "2i", 0.2738, 0.503, 0.0423], ["H", "2i", 0.2906, 0.7901, 0.9394], ["H", "2i", 0.3543, 0.2717, 0.3533], ["H", "2i", 0.3852, 0.2879, 0.9465], ["H", "2i", 0.3629, 0.7509, 0.3029], ["H", "2i", 0.4334, 0.204, 0.7181], ["H", "2i", 0.4707, 0.1272, 0.3907], ["H", "2i", 0.5256, 0.3821, 0.1344], ["C", "2i", 0.0777, 0.7785, 0.7285], ["C", "2i", 0.1427, 0.7194, 0.8775], ["C", "2i", 0.1671, 0.0337, 0.3634], ["C", "2i", 0.2381, 0.3892, 0.0867], ["C", "2i", 0.3413, 0.1462, 0.3241], ["C", "2i", 0.3823, 0.3067, 0.0667], ["O", "2i", 0.2014, 0.6223, 0.3924], ["O", "2i", 0.4517, 0.8273, 0.2581], ["S", "2i", 0.0067, 0.7316, 0.0174], ["S", "2i", 0.0669, 0.981, 0.7581], ["S", "2i", 0.3369, 0.1087, 0.1219], ["Br", "2i", 0.2472, 0.3895, 0.6536]], "relaxed_in": "r²SCAN+rVV10", "before_relaxation": {"source": "a measured one from the Crystallography Open Database", "space_group": "P-1", "cell": {"a": 7.654, "b": 8.972, "c": 9.132, "alpha": 93.34, "beta": 102.63, "gamma": 107.79}, "sites": [["Ni", "1a", 0, 0, 0], ["H", "2i", 0.0467, 0.2899, 0.3254], ["H", "2i", 0.09, 0.612, 0.383], ["H", "2i", 0.1414, 0.6153, 0.8552], ["H", "2i", 0.1668, 0.0696, 0.4671], ["H", "2i", 0.1683, 0.7834, 0.6643], ["H", "2i", 0.1795, 0.9297, 0.3583], ["H", "2i", 0.234, 0.578, 0.47], ["H", "2i", 0.2348, 0.4077, 0.1947], ["H", "2i", 0.2605, 0.4903, 0.0465], ["H", "2i", 0.2806, 0.7901, 0.9223], ["H", "2i", 0.3398, 0.2596, 0.3467], ["H", "2i", 0.379, 0.3023, 0.9598], ["H", "2i", 0.379, 0.768, 0.301], ["H", "2i", 0.449, 0.211, 0.722], ["H", "2i", 0.4541, 0.1383, 0.385], ["H", "2i", 0.5, 0.377, 0.1281], ["C", "2i", 0.0798, 0.7837, 0.7288], ["C", "2i", 0.1465, 0.7262, 0.877], ["C", "2i", 0.165, 0.0358, 0.3615], ["C", "2i", 0.2292, 0.3874, 0.0858], ["C", "2i", 0.337, 0.1498, 0.3224], ["C", "2i", 0.374, 0.3086, 0.0673], ["O", "2i", 0.2084, 0.6328, 0.4009], ["O", "2i", 0.4594, 0.825, 0.2588], ["S", "2i", 0.0107, 0.7358, 0.0154], ["S", "2i", 0.0661, 0.9827, 0.7585], ["S", "2i", 0.331, 0.1128, 0.1221], ["Br", "2i", 0.2411, 0.391, 0.6559]]}}, "values": {"formation_energy_eV_per_atom": -0.354, "energy_above_hull_meV_per_atom": 55, "cohesive_energy_eV_per_atom": 3.95, "band_gap_eV": 1.95, "gap_is_direct": true, "least_direct_gap_eV": 1.95, "density_g_per_cm3": 1.96, "volume_Å3_per_atom": 9.7, "magnetic_order": "antiferromagnetic", "kind_of_order_is_decided_in_this_method": true, "net_moment_μB_per_formula_unit": 0.0, "covalent_groups_of_non_metals_per_formula_unit": {"C6H12S3": 2, "H2O": 4}, "dimensions_of_bonding": 0, "is_polar": false, "nearest_neighbours_Å": {"H–O": 0.97, "H–C": 1.09, "C–S": 1.81, "H–Br": 2.3, "Ni–S": 2.36}, "neighbours": {"Ni": "6 S (2 at 2.36, 2 at 2.39 and 2 at 2.41 Å) [NiS₆ octahedron]", "H1, H3, H4, H5, H6, H8, H9, H10, H11, H12, H15 and H16": "1 C at 1.09 Å", "H2, H7 and H14": "1 O at 0.97 to 0.98 Å, facing 1 Br at 2.30 to 2.48 Å (O–H···Br 156 to 179°)", "H13": "1 O at 0.98 Å, facing 1 O at 1.78 Å (O–H···O 176°)", "C1, C2, C3, C4, C5 and C6": "2 H at 1.09 Å (106 to 109° apart), 1 C at 1.51 to 1.52 Å and 1 S at 1.81 to 1.83 Å (C–C–S 112 to 116°)", "O1 and O2": "2 H at 0.97 to 0.98 Å (103 to 106° apart)", "S1, S2 and S3": "2 C at 1.81 to 1.83 Å (103 to 104° apart) and 1 Ni at 2.36 to 2.41 Å", "Br": "2 H at 2.30 and 2.31 Å (79° apart)"}, "lowest_mixture_of_other_formulas": [{"formula": "CH4", "space_group": "I-43m", "share_of_atoms": 0.482, "formation_energy_eV_per_atom": -0.258, "structure_is_from": "the Materials Project"}, {"formula": "(H3O)Br·2H2O", "space_group": "Cc", "share_of_atoms": 0.193, "formation_energy_eV_per_atom": -0.978, "structure_is_from": "the Materials Project"}, {"formula": "C", "share_of_atoms": 0.114}, {"formula": "(H3O)Br", "space_group": "R3m", "share_of_atoms": 0.088, "formation_energy_eV_per_atom": -0.827, "structure_is_from": "the Materials Project"}, {"formula": "S", "share_of_atoms": 0.07}, {"formula": "NiS2", "space_group": "Pa-3", "share_of_atoms": 0.053, "formation_energy_eV_per_atom": -0.46, "structure_is_from": "the Materials Project"}], "energy_above_that_mixture_meV_per_atom": 55}, "measured": ["Measured at 150 K: a = 7.654 Å, b = 8.972 Å, c = 9.132 Å, α = 93.34°, β = 102.63° and γ = 107.79° (Blake et al., Acta Crystallographica E, 2001; COD 2200493). The relaxed volume is 4.3% smaller. In the measured cell, the relaxed fractional coordinates put every atom but H within 0.11 Å of its measured place, and every H within 0.20 Å. A measured place of H is often rough, above all where it was found with X-rays, which hardly see H and put it too near the atom that it is bonded to."], "notes_on_the_results": {"notes": ["DFT reaches this structure both by itself and after a learned potential has taken the relaxation's first steps. No distortion of lower symmetry was looked for, except any that an order of spins or orbitals brings, so the crystal may be unstable against one.", "The strongest bonds, judged by their lengths, form separate NiC₁₂H₂₄S₆ and H₂O groups and single Br atoms, and the shortest contact between those is H–O at 1.78 Å. That joins two of one kind of part, and not parts of different kinds. Between atoms other than H it is O–O at 2.75 Å.", "The formation energy is relative to ferromagnetic fcc Ni, H₂ molecules, graphite, O₂ molecules, orthorhombic S₈ and solid Br₂.", "The spins lie 7.5 Å or more apart and hardly couple, so they would be paramagnetic at all but the lowest temperatures."]}, "run_times": {"relaxation_and_ground_state": ["The learned potential PET-OMat, first guess at the structure, which DFT may not use (57 atoms): 29 s on 4 vCPUs (AMD EPYC).", "r²SCAN+rVV10 single point, 19 runs: from 7 s (57 atoms, 12 k-points, light settings) to 55 s (57 atoms, 90 k-points, spin-polarised) on 16 vCPUs, summing to 4.7 min.", "r²SCAN+rVV10 relaxation, 9 runs: from 15 s (57 atoms, 18 k-points, spin-polarised, 2 steps) to 85 s (114 atoms, 45 k-points, spin-polarised, 2 steps) on 16 vCPUs (AMD EPYC), summing to 5.7 min.", "r²SCAN+rVV10 single point with band energies, 2 runs (114 atoms, 45 k-points, spin-polarised): 2.0 min (bands at 39 k-points) and 2.2 min (bands at 50 k-points) on 16 vCPUs (AMD EPYC).", "Together these used 3.9 vCPU-hours."]}}